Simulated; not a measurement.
{"formula": "BaTiO3", "space_group": "Amm2", "property": "point defect", "of": {"defect": "interstitial O"}, "method": {"name": "DD-RSH-CAM supercell at one k-point, with the atoms relaxed from where r²SCAN left them after a search in PBEsol, and corrected for its size, with r²SCAN's changes of energy in a larger supercell of 130 atoms", "program": "VASP 6.6.1, with our DFT code for the band gap and the permittivities, and pydefect 0.10.1 for the correction", "known_error": "This sort of defect wasn't checked systematically, but donors' levels deeper than 0.1 eV were 0.4 eV from measured ones on average, and anion vacancies' 0.2 eV; those tests had no larger supercell and no relaxation in the hybrid."}, "notes": ["Charges from +2 to −2 were calculated, in a supercell of 60 atoms whose images lie 9.8 Å apart. There, at one mean-value k-point, away from Γ, VASP relaxed 29 defect structures with PBEsol, and then, with r²SCAN, the best at each charge that the defect held. A relaxation stops, often at its first step in the second functional, once it is predicted to gain under 4 meV more in the first or 8 meV in the second, and that gain is counted. One that runs out of steps may have up to 50 meV left. The size correction (after Kumagai and Oba) uses a static permittivity taken as 22 to over 200 by axis. In our DFT code's perturbation theory with r²SCAN a polar vibration is imaginary, at 74i cm⁻¹, so the crystal has no static permittivity of its own, and that vibration is taken as real and very soft.", "Each charge's spin was chosen in PBEsol, at a k-point that splits degenerate levels, so a higher one may be the true one. Only its likeliest places were calculated, so a lower one may have been missed. Only the nearest neighbours are listed, so longer bonds may be left out.", "The remaining notes are on the crystal's structure and ground state.", "The gap in r²SCAN is typically 20 to 30% too narrow, by our tests."], "caution": "Some of these results are doubtful; see the notes after them.", "values": {"host_band_gap_eV": 4.93, "stable_charges": [1, 0, -2], "further_charges_may_be_stable": true, "transition_levels": [{"charges": "+1/0", "above_valence_band_eV": 1.28, "below_conduction_band_eV": 3.65}, {"charges": "0/-2", "above_valence_band_eV": 3.55, "below_conduction_band_eV": 1.38}]}, "structure": {"cell": {"a": 3.963, "b": 5.716, "c": 5.749}, "sites": [["Ba", "2a", 0, 0, 0], ["Ti", "2b", 0.5, 0, 0.4844], ["O", "2a", 0, 0, 0.5181], ["O", "4e", 0.5, 0.243, 0.2713]], "relaxed_in": "r²SCAN", "starting_structure": "a measured one from the Crystallography Open Database"}, "ground_state": {"method": "r²SCAN", "program": "our DFT code", "energy_above_hull_meV_per_atom": 0, "magnetic_order": "none"}, "notes_on_the_results": {"notes": ["By its imaginary polar vibration the perfect crystal would distort at 0 K, and these numbers are for the undistorted form.", "VASP then relaxed the perfect cell and six of the defect's structures in DD-RSH-CAM, on the same lattice. The perfect cell's atoms moved by up to 0.03 Å, which gained 0.15 eV, and the defect's structures were given the same moves beforehand. The valence-band top is the perfect cell's highest level, moved by r²SCAN's step from its k-point to the true top. The gap of 4.93 eV is DD-RSH-CAM's by our DFT code on r²SCAN's structure, plus the 0.19 eV by which relaxing widened it at the cell's k-point. DD-RSH-CAM's share of exact exchange falls from 100% at short range to 19% at long range, which is the inverse of the crystal's electronic permittivity, and is half way between at 0.3 Å. Where a band edge is made of d levels whose shell isn't full, DD-RSH-CAM's gap can be far too wide: by 1 to 3 eV in the monoxides from MnO to NiO (Liu et al., 2020, J. Phys.: Condens. Matter 32, 015502). In our tests it is 0.7 eV too wide in TiO₂, whose shell is empty, and in LiCoO₂, whose cobalt has no moment, it is 6.5 eV where HSE06 gives 4.2.", "With r²SCAN, VASP also relaxed the states that are stable or nearly so in a larger supercell, of 130 atoms whose images lie 12.6 Å apart, and corrected them likewise. That changed their energies by +0.17 eV at +1, −0.05 eV at 0, +0.01 eV at −1 and +0.04 eV at −2. DD-RSH-CAM wasn't run in that cell, and its energies at those charges are given the same changes. A still larger cell might move a level by up to as much again, either way.", "At a charge of 0 the larger supercell lowered the energy by 0.14 eV against the nearest other charges', so the first one was relaxed again with r²SCAN, from DD-RSH-CAM's structure. It ended no lower than before, so all of that change is taken to come from the cell's size.", "Not every state passed its checks in the larger supercell: at a charge of +2, a filled level lies too near an empty one there to be sure that it holds its electrons. So that cell gives no settled energy at a charge of +2. Any figure for that charge is only rough, and takes its change from the nearest states that passed, as +0.17 eV at +2.", "As the Fermi level rises through the gap, the defect's charge goes from +1 to 0, then −2. (+1/0) lies 1.28 eV above the valence-band top and 3.65 eV below the conduction-band bottom. (0/−2) lies 3.55 eV above the valence-band top and 1.38 eV below the conduction-band bottom. It takes more than one electron at once (negative U), and there the charge −1 lies 0.90 eV higher.", "At a charge of −2, it has 2 Ti at 1.91 Å, 1 O at 2.13 Å and 2 Ba at 2.45 to 2.48 Å, and one O atom has moved 1.1 Å away from it. At a charge of 0, it has 1 O at 1.40 Å, and one O atom has moved 0.7 Å away from it. At a charge of +1, with one unpaired electron and 77% of the atoms' spin on two O, it has 1 O at 1.29 Å.", "The defect's own relaxation in DD-RSH-CAM gained 0.29 eV at +2, 0.23 eV at +1, 0.11 eV at 0, 0.11 eV at −1 and 0.14 eV at −2.", "No figures are given for its capture of an electron at a charge of +1, since the larger supercell changed the energies of the two charges very unequally, but the atoms' relaxation between them was calculated only in the smaller one."]}, "run_times": {"this_property": ["Our DFT code, r²SCAN DFPT permittivity and Born charges with their ground state (5 atoms, 128 k-points, further k-points of its own for the field's response): 10 s on 4 vCPUs (AMD EPYC).", "Our DFT code, RPA@r²SCAN dielectric matrix at one q-point with its ground state (5 atoms, 8 k-points, 584 empty bands, 150 eV screening cutoff): 4 s on 4 vCPUs (AMD EPYC).", "Our DFT code, DD-RSH-CAM single point (5 atoms, 128 k-points): 12 s on 16 vCPUs (AMD EPYC).", "Our DFT code, DD-RSH-CAM's screened stand-in single point with band energies (5 atoms, 128 k-points, bands at 1 k-point): 16 s on 16 vCPUs (AMD EPYC).", "Our DFT code, r²SCAN single point, 2 runs (5 atoms): 5 s (128 k-points) and 9 s (600 k-points) on 4 vCPUs (AMD EPYC).", "Our DFT code, HSE06 single point with band energies (5 atoms, 128 k-points, bands at 1 k-point): 14 s on 16 vCPUs (AMD EPYC).", "Our DFT code, r²SCAN single point with band energies (5 atoms, 250 k-points, bands at 4 k-points): 5 s on 4 vCPUs (AMD EPYC).", "Our DFT code, r²SCAN DFPT Γ-point phonons, permittivity and Born charges with their ground state (5 atoms, 128 k-points, further k-points of its own for the field's response): 18 s on 4 vCPUs (AMD EPYC).", "pydefect, finite-size charge corrections, 42 runs: 2 to 6 s each on 4 vCPUs (AMD EPYC), summing to 2.1 min.", "Its runs, timed or not, include those on the perfect crystal, and the semilocal search for the defect's structures."]}}